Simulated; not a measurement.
{"formula": "Ba3ZrS5", "space_group": "I4/mcm", "property": "Bader charges", "method": {"name": "r²SCAN+rVV10, with Bader's analysis of the density", "program": "our DFT code", "known_error": "In our tests on over 100 crystals, our DFT code's and VASP's mean charges of an element differed by 0.01 e in the median, and by about 0.3 e at most, in perchlorates, where our DFT code's match a calculation with all the electrons."}, "notes": ["Sites are numbered by element in the order of the structure's list, and are given only where an element's atoms differ by 0.05 e or more.", "A Bader charge is not an oxidation state: in a salt it's usually smaller, and in an alloy it also counts how the atoms share the space.", "Our own script averages the atoms' charges, and gives any maximum of the density on a bond between two like atoms of a non-metal or metalloid to those atoms.", "The remaining notes are on the crystal's structure and ground state.", "The gap in r²SCAN+rVV10 is typically 20 to 30% too narrow, by our tests."], "structure": {"cell": {"a": 8.423, "c": 14.475}, "sites": [["Ba", "4a", 0, 0, 0.25], ["Ba", "8h", 0.1601, 0.6601, 0], ["Zr", "4b", 0, 0.5, 0.25], ["S", "4c", 0, 0, 0], ["S", "16l", 0.1567, 0.6567, 0.3514]], "relaxed_in": "r²SCAN+rVV10", "starting_structure": "a calculated one from the Alexandria database"}, "values": {"mean_charges_e": {"Ba": 1.49, "Zr": 2.02, "S": -1.3}, "charges_of_unlike_sites_e": {"Ba1": 1.55, "Ba2": 1.46, "S1": -1.39, "S2": -1.28}, "mean_basin_volumes_Å3": {"Ba": 26.7, "Zr": 14.3, "S": 32.5}}, "ground_state": {"method": "r²SCAN+rVV10", "program": "our DFT code", "energy_above_hull_meV_per_atom": 63, "magnetic_order": "none"}, "run_times": {"this_property": ["Our DFT code, r²SCAN+rVV10 single point with Bader charges (18 atoms, 75 k-points): 38 s on 4 vCPUs (AMD EPYC)."]}}